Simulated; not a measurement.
{"formula": "GdZnGe", "space_group": "P6_3/mmc", "property": "orbital make-up of the electronic states", "method": {"name": "r²SCAN, with Löwdin's projections of the states", "program": "our DFT code", "known_error": "In our tests on 61 crystals, our DFT code and VASP agreed within 0.05 eV on a centre and 1 point on a share nine times in ten, but another choice of orbitals often changes a share by 10 to 60% of itself, and typically moves a centre by 0.1 eV, or by 0.3 for an early metal's d and 0.7 for a metal's p."}, "notes": ["Our DFT code projects the states on free atoms' orbitals, made orthogonal by Löwdin's method, and our own script averages over energy, so counts and shares are approximate.", "A shell's centre is the mean energy of the middle 80% of its filled states, over all its element's atoms, and its marks are the means around their 10% and 90% points. Its count includes its share of the bonds, so a formally empty shell has one too.", "In our tests against measurement (in arXiv:1505.05245 and arXiv:2007.11150), r²SCAN put the d states of Zn and Cd 1.6 to 3.2 eV too high.", "r²SCAN puts Gd's filled 4f states about 3 eV too high, and its empty ones too low.", "Energies are from the Fermi level, and states are counted down to −12 eV, or −17 for Gd 5d, Zn 3d, Ge 4s and Ge 4p. A shell may have gaps between its marks, so its centre is a mean and needn't be a level. Weight in a distant band can pull a mark far out, and the centre too.", "Densities of states are of both spins, and are converged to about 5%, except beside narrow peaks and in dips. Those at the Fermi level are averaged over about 0.1 eV, so beside a steep edge they take in its tail.", "The rest of the states lies in shells that aren't named, such as most elements' outer s, or in no orbital, as between the atoms. Most metals' empty p shells aren't projected on, so their neighbours' counts and shares take in part of that weight.", "The d shell of Gd is wide enough to take in part of the neighbours' states, so its weight in the filled states and at the Fermi level can be too high.", "These states are calculated without spin–orbit coupling, which would split Gd 4f.", "The remaining notes are on the crystal's structure and ground state.", "r²SCAN can choose the wrong magnetic order in a metal."], "structure": {"cell": {"a": 4.216, "c": 16.045}, "sites": [["Gd", "2a", 0, 0, 0], ["Gd", "2b", 0, 0, 0.25], ["Zn", "4f", "1/3", "2/3", 0.1459], ["Ge", "4f", "1/3", "2/3", 0.6149]], "relaxed_in": "r²SCAN", "starting_structure": "a calculated one from the Materials Project"}, "values": {"filled_shells": {"Gd 5d": {"electrons_per_atom": 2.4, "centre_eV": -2.55, "lower_mark_eV": -7.8, "upper_mark_eV": -0.6}, "Gd 4f": {"electrons_per_atom": 7.0, "centre_eV": -5.61, "lower_mark_eV": -5.8, "upper_mark_eV": -5.4}, "Zn 3d": {"electrons_per_atom": 9.9, "centre_eV": -7.78, "lower_mark_eV": -8.0, "upper_mark_eV": -7.5}, "Ge 4s": {"electrons_per_atom": 1.4, "centre_eV": -9.01, "lower_mark_eV": -10.2, "upper_mark_eV": -4.9}, "Ge 4p": {"electrons_per_atom": 3.5, "centre_eV": -2.73, "lower_mark_eV": -5.8, "upper_mark_eV": -1.2}}, "states_at_the_fermi_level_per_eV_per_atom": 0.18, "mean_states_per_eV_per_atom_in_ranges_from_the_fermi_level": {"−1.5 to 0 eV": 0.37, "−0.3 to 0 eV": 0.17, "0 to 0.3 eV": 0.23, "0 to 1.5 eV": 1.13}, "shares_at_the_fermi_level_percent": {"Gd 5d": 68, "Ge 4p": 15, "Gd 4f": 3, "Zn 3d": 1, "Ge 4s": 1, "the rest": 12}, "states_at_the_fermi_level_per_eV_per_atom_of_its_element": {"Gd 5d": 0.36, "Gd 4f": 0.016, "Zn 3d": 0.007, "Ge 4s": 0.004, "Ge 4p": 0.078}}, "ground_state": {"method": "r²SCAN", "program": "our DFT code", "energy_above_hull_meV_per_atom": 0, "magnetic_order": "antiferromagnetic"}, "notes_on_the_results": {"notes": ["Within 1.5 eV of the Fermi level the density of states, per eV and atom and averaged over about 0.1 eV, is highest (4.62) at +1.40 eV. Within 1.5 eV of the Fermi level it is lowest (0.17) at −0.20 eV.", "The remaining notes are on the crystal's structure and ground state.", "An estimate puts this formula's other structure higher. It rests on a stored DFT result in our DFT code's r²SCAN."]}, "run_times": {"this_property": ["Our DFT code, r²SCAN single point with density of states (24 atoms, 135 k-points, 576-point k-mesh for the density of states, spin-polarised): 2.5 min on 16 vCPUs (AMD EPYC)."]}}